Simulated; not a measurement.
{"formula": "Rh2IrPt", "space_group": "Pmmm", "property": "relaxed structure and formation energy", "method": {"name": "r²SCAN", "program": "dft", "known_error": "On alloys and other crystals with few anions or none in our tests, it missed measured formation enthalpies by 0.05 eV per atom and volumes by 1.5% on average. Its competing phases and elements may have used any of our builds. Put on one zero, their energies agreed within 0.13 meV per atom in nine of ten, but about one magnetic run in fifty ended in another state."}, "notes": ["A learned potential took the relaxation's first steps, and DFT finished it. No distortion of lower symmetry was looked for, except any that an order of spins or orbitals brings, so the crystal may be unstable against one.", "The values with spin–orbit coupling rest on a further run, with no atom moved. All the others leave it out.", "The hull is built from a list of measured and predicted phases of these elements, in the same method. Most of those were relaxed by a learned potential and then loosely by DFT, which in a few left the potential's cell as it was.", "In our tests the cohesive energies of 22 transition metals missed by 0.4 eV per atom on average, and a compound carries its elements' errors in proportion.", "The states at the Fermi level are averaged over about 0.1 eV.", "The formation energy is relative to fcc Rh, fcc Ir and fcc Pt."], "values": {"formation_energy_eV_per_atom": -0.031, "energy_above_hull_meV_per_atom": 19, "cohesive_energy_eV_per_atom": 5.95, "band_gap_eV": 0.0, "states_at_fermi_level_per_eV_per_atom": 1.12, "unenhanced_sommerfeld_coefficient_mJ_per_K2_per_mol_of_atoms": 2.64, "density_g_per_cm3": 17.33, "volume_Å3_per_atom": 14.21, "magnetic_order": "none", "formation_energy_with_spin_orbit_eV_per_atom": -0.039, "band_gap_with_spin_orbit_eV": 0.0, "states_at_fermi_level_with_spin_orbit_per_eV_per_atom": 1.13, "dimensions_of_bonding": 3, "is_polar": false, "nearest_neighbours_Å": {"Rh–Rh": 2.64, "Rh–Ir": 2.7, "Pt–Pt": 2.72}, "neighbours": {"Rh": "4 Rh (1 at 2.64, 2 at 2.72 and 1 at 2.81 Å), 4 Ir at 2.70 Å and 4 Pt at 2.74 Å [cuboctahedron]", "Ir": "8 Rh at 2.70 Å, 2 Ir at 2.72 Å and 2 Pt at 2.73 Å [cuboctahedron]", "Pt": "2 Pt at 2.72 Å, 2 Ir at 2.73 Å and 8 Rh at 2.74 Å [cuboctahedron]"}, "lowest_mixture_of_other_formulas": [{"formula": "Rh7Ir3Pt2", "space_group": "Pmmm", "share_of_atoms": 0.724, "formation_energy_eV_per_atom": -0.037, "structure_is_from": "our own calculations"}, {"formula": "RhPt3", "space_group": "I4/mmm", "share_of_atoms": 0.172, "formation_energy_eV_per_atom": -0.025, "structure_is_from": "the Materials Project"}, {"formula": "RhIr2", "space_group": "Immm", "share_of_atoms": 0.103, "formation_energy_eV_per_atom": -0.027, "structure_is_from": "Alexandria"}], "energy_above_that_mixture_meV_per_atom": 3}, "structure": {"cell": {"a": 2.716, "b": 3.838, "c": 5.451}, "sites": [["Rh", "2q", 0, 0, 0.2425], ["Ir", "1f", 0.5, 0.5, 0], ["Pt", "1h", 0.5, 0.5, 0.5]], "relaxed_in": "r²SCAN", "before_relaxation": {"source": "a calculated one from the Alexandria database", "space_group": "Pmmm", "cell": {"a": 2.742, "b": 3.862, "c": 5.521}, "sites": [["Rh", "2q", 0, 0, 0.2427], ["Ir", "1f", 0.5, 0.5, 0], ["Pt", "1h", 0.5, 0.5, 0.5]]}}, "notes_on_the_results": {"notes": ["The crystal lies 19 meV per atom above another structure of this formula, one from our own calculations in space group P4/mmm. That structure has a formation energy of −0.050 eV per atom and 14.2 Å³ per atom, and is listed with 4 atoms in its primitive cell. On its own mesh of k-points, that structure's gap is zero in r²SCAN.", "No lower state came from starting with parallel or opposed spins."]}, "run_times": {"relaxation_and_ground_state": ["The learned potential PET-MAD, first guess at the structure, which DFT may not use (4 atoms): 9 s on 4 vCPUs (Intel Xeon).", "r²SCAN single point, 17 runs: from 6 s (4 atoms, 560 k-points, light settings) to 30 s (8 atoms, 300 k-points, spin-polarised, light settings) on 4 vCPUs (Intel Xeon), summing to 5.5 min.", "r²SCAN relaxation (4 atoms, 630 k-points, 5 steps): 17 s on 4 vCPUs (Intel Xeon).", "r²SCAN relaxation (4 atoms, 3,672 k-points, 5 steps): 21 s on 16 vCPUs (Intel Xeon).", "r²SCAN single point with band energies (4 atoms, 700 k-points, bands at 600 k-points): 23 s on 4 vCPUs (Intel Xeon).", "r²SCAN single point with density of states (4 atoms, 2,592 k-points): 48 s on 4 vCPUs (Intel Xeon).", "r²SCAN+SOC single point with density of states (4 atoms, 2,592 k-points): 49 s on 16 vCPUs (Intel Xeon).", "Together these used 47 vCPU-minutes."]}}